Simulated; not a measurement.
{"formula": "NaAsSe2", "space_group": "Pbca", "property": "the gap and the moments in a hybrid functional", "method": {"name": "a hybrid functional, starting from the crystal as relaxed in r²SCAN+rVV10", "program": "dft", "settings": {"hybrid": "PBE0"}, "run_in": "PBE0", "as_run": ["The DFT code calculated the crystal as relaxed in r²SCAN+rVV10, with no atom moved, in PBE0, which has 25% exact exchange at every range, with the rest of exchange and correlation from PBE."], "in_general": "Bands and any moments are made self-consistent in the hybrid from the ground state's magnetic order, with atoms held and without spin–orbit coupling. The less a crystal screens, the more exact exchange it needs. In our tests against 125 nonmagnetic solids' measured gaps, HSE06 was mostly nearer where PBE0 gave under 5 eV, which averaged 0.5 too wide. PBE0 was nearer above. Beyond 6.5 eV both fell short. The DFT code gives the levels and the moments, and our own scripts find the band edges among them."}, "notes": ["The DFT code calculated the crystal as relaxed in r²SCAN+rVV10, with no atom moved, in PBE0, which has 25% exact exchange at every range, with the rest of exchange and correlation from PBE."], "structure": {"cell": {"a": 5.81, "b": 24.042, "c": 11.817}, "sites": [["Na", "8c", 0.2171, 0.2509, 0.1239], ["Na", "8c", 0.2384, 0.4985, 0.6248], ["As", "8c", 0.2083, 0.6089, 0.8548], ["As", "8c", 0.242, 0.142, 0.3547], ["Se", "8c", 0.1643, 0.1253, 0.1518], ["Se", "8c", 0.2168, 0.238, 0.3737], ["Se", "8c", 0.2147, 0.1249, 0.6517], ["Se", "8c", 0.2384, 0.513, 0.8745]], "relaxed_in": "r²SCAN+rVV10", "starting_structure": "a measured one from the Crystallography Open Database"}, "values": {"band_gap_by_PBE0_in_eV": 2.31}, "notes_on_the_results": {"notes": ["Band gap (PBE0): 2.31 eV, direct, at Γ. r²SCAN+rVV10's own gap is 1.26 eV, and direct."]}, "run_times": {"this_calculation": ["PBE0 single point with band energies (64 atoms, 4 k-points, bands at 3 k-points): 2.4 min on 32 vCPUs (AMD EPYC)."]}}